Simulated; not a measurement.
{"formula": "Na2CuF6", "space_group": "P2_1/c", "property": "refractive index and optical absorption", "method": {"name": "r²SCAN by independent particles, moved to HSE06's gap, without excitons, local fields, phonons or spin–orbit coupling", "program": "dft", "known_error": "We have no test on magnets, and in our tests on 54 other crystals with direct gaps over 1.2 eV, it missed the refractive index measured below the gap by 3% on average."}, "notes": ["HSE06 can hold up moments and open a false gap in a compound of more than divalent copper that is really a metal.", "The onsets share the error of HSE06's gap. In our tests on 44 magnetic insulators of 3d metals, HSE06 missed the measured gap, mostly an edge of absorption, by 0.7 eV on average, and was usually too wide.", "Coordinates of k are in the reciprocal axes of the conventional cell.", "The remaining notes are on the crystal's structure and ground state.", "r²SCAN can choose the wrong magnetic order, or give one to a crystal that really has none."], "caution": "Some of these results are doubtful; see the notes after them.", "structure": {"cell": {"a": 5.473, "b": 5.721, "c": 8.551, "beta": 121.49}, "sites": [["Na", "4e", 0.307, 0.0834, 0.7643], ["Cu", "2a", 0, 0, 0], ["F", "4e", 0.0939, 0.0477, 0.2282], ["F", "4e", 0.2109, 0.7363, 0.0667], ["F", "4e", 0.3302, 0.1711, 0.0485]], "relaxed_in": "r²SCAN", "starting_structure": "a calculated one from the Alexandria database"}, "values": {"refractive_index_at_long_wavelengths": 1.72, "electronic_permittivity": 2.95, "refractive_index_at_589_nm": 1.85, "refractive_index_at_589_nm_by_polarisation": {"at 12° from a": 1.78, "along b": 1.82, "at 19° from c": 1.94}, "birefringence_at_long_wavelengths": 0.125, "birefringence_at_589_nm": 0.164, "abbe_number": null, "onset_of_direct_absorption_at_1_per_μm_eV": 2.25, "onset_above_band_gap_eV": 0.02, "onset_of_direct_absorption_at_10_per_μm_eV": 3.02, "direct_absorption_at_589_nm_per_μm": 0, "efficiency_of_an_ideal_solar_cell_0.5_μm_thick_by_direct_absorption_percent": 8.0}, "ground_state": {"method": "r²SCAN", "program": "dft", "energy_above_hull_meV_per_atom": 11, "magnetic_order": "antiferromagnetic", "kind_of_order_is_decided_in_this_method": false}, "notes_on_the_results": {"notes": ["Every transition is moved up by 1.68 eV, which makes the least direct gap 2.22 eV, as in HSE06. That is also its band gap.", "The transition across r²SCAN's least direct gap, at the zone-boundary point k = (0, 0, 0.5), is forbidden or nearly so: its Kane energy 2|p|²/m is under 0.01 eV. No transition at that point up to 3.0 eV higher has a mean Kane energy of 1 eV.", "Some polarisation reaches 1 per μm at 2.24 eV, but from 2.38 to 2.81 eV none does, and only at 3.02 eV do they all. The first polarisation lies along b and the last at 6° from a, 90° apart. In between, the strongest absorption falls back to 0.00 per μm, at 2.56 eV.", "Up to 9 eV, the mean ε₂, smoothed by 0.1 eV, has peaks of 6.0 at 4.2 eV, 5.8 at 5.7 eV and 5.3 at 6.3 eV.", "The mean index rises by 0.1080 from 656 to 486 nm, for an Abbe number of 7.9, which doesn't count, since the crystal absorbs at or near those wavelengths.", "Sunlight (AM1.5G) offers 10.2 mA/cm² above the band gap of 2.22 eV, of which a film 500 nm thick on a mirror, with no reflection at its front, absorbs 4.6. With only the radiative loss of a perfect absorber with that gap, a film's efficiency would be 8.0%. That is as uncertain as the absorption near the edge.", "The shift exceeds the gap that it corrects, so the strength of the absorption near the edge is uncertain. Where that absorption is strong, the index is uncertain too, even at long wavelengths. In a magnet one shift for all transitions is crude, and those within an ion's own shell, which colour many such crystals, are missing.", "A weaker band lies below the main absorption, and the onset at 1 per μm may be either's.", "The remaining notes are on the crystal's structure and ground state.", "Learned potentials relaxed some other structures of this formula and put them higher, and DFT didn't calculate them, so one may still be lower.", "The magnetic order is undecided, since the lowest states are too close to rank with confidence.", "The gap depends on the order: in r²SCAN and on the same k-points, another state, with a net moment of 1.0 μB per formula unit, has a gap that is 0.09 eV narrower.", "Without a U, the gap in r²SCAN of a compound with moments on an open d shell can be several times too narrow."]}, "run_times": {"this_property": ["HSE06 single point with band energies (18 atoms, 36 k-points, bands at 6 k-points, spin-polarised): 28 s on 16 vCPUs (AMD EPYC).", "r²SCAN single point with independent-particle optics (18 atoms, 168 k-points, 84-point k-mesh for the optics, 130 bands, k·p interpolation between the k-points, spin-polarised): 45 s on 16 vCPUs (Intel Xeon).", "r²SCAN single point with independent-particle optics (18 atoms, 168 k-points, 1 k-point for the optics, 24 empty bands, spin-polarised): 58 s on 16 vCPUs (Intel Xeon).", "Together these used 35 vCPU-minutes."]}}